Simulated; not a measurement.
{"film": "amorphous In–Ga oxide (In:Ga = 2:1)", "defect": "one added H", "method": "Plane-wave PAW DFT in VASP 6.6.1, with the potentials In_d, Ga_d_GW, Zn, O and H, at 450 eV, in a periodic amorphous cell of about 72 metal atoms, made self-consistent at the one k-point (¼, ¼, ¼). Each run begins with a rough one in PBEsol, which in a charged cell gives a BRMIX warning, as it starts from neutral atoms. Every run is a single point at a structure that r²SCAN relaxed in our DFT code, in a cell that a learned potential had quenched. A defect's structure is a minimum from a search about one site. It needn't be the lowest there, nor its charge the stable one. The cell has one defect for about 100 O, and a uniform background cancels any charge. Its O are matched to the perfect film's by the least movement, which also names any vacant site, and a distance from the defect is from the nearest of that site and its H. r²SCAN and LAK are meta-GGAs, and HSE06 is a screened hybrid. A shift is a core electron's binding energy, as XPS sees it, less its element's mean in the perfect cell. An initial-state shift has no hole, and is that of the depth of r²SCAN's 1s level, for the metals too. A shift with the hole comes from the cost in total energy of taking an electron from one atom's O 1s, In 3d, Ga 2p or Zn 2p shell and out of the cell, while the valence electrons relax, without spin, and the atoms and the other core electrons are held. That cost less the 1s level's depth is set against its mean over eight O, or two atoms of that metal, drawn at random from the perfect cell, and the difference is added to the initial-state shift. A defect's cell is aligned with the perfect one on the levels of the half of the atoms that lie furthest from the defect. The atoms described are any hydroxyl's O, the nearest metal to any H on metal and, where electrons are trapped, the nearby metal or pair of metals whose spheres gain most s electrons in r²SCAN. Beside an H, those must also match the metals that hold the electrons in our DFT code. If that leaves no O or no metal, the most changed one is added, which is that within 4 Å whose 1s level the defect moves most, up or down. In, Ga and Zn count as bonded to O within 2.65, 2.35 and 2.5 Å, and to H within 2.45, 2.2 and 2.25, and H to O within 1.3.", "film's_making": "The film is modelled by 8 cubic, periodic and stoichiometric cells of 180 atoms, with no surface and no hydrogen of their own. A learned potential cooled each from a melt, at 10 K/ps from 1,900 to 700 K, at no pressure. r²SCAN relaxed the cells to zero pressure, though a cube keeps a shear stress of about 1 GPa, and aged them: it put a vacancy (neutral, and +2) or a proton at each O, or a hydride beside each metal atom, relaxed, undid that and relaxed again, and kept any form that was over 0.04 eV lower with no O–O or metal–metal bond. A wider search can still find lower ones. A sputtered or ALD film isn't made so, and its structure may differ.", "known_errors": "An initial-state shift can have the wrong sign beside a defect: in our first 450 or so defects, r²SCAN's hole added 0.4 to 1.0 eV at a hydroxyl, and took 0.3 to 1.0 eV from a metal with trapped electrons, 0.2 ± 0.1 from a hydride's metal and 0.1 ± 0.2 from an O beside a vacancy. Beside a charged defect that was alone, with no free carriers, the shifts would be roughly 0.2 eV higher for each positive charge and lower for each negative one, which can be 100% of them, and that isn't added. The few drawn atoms leave the zero of the shifts with a hole unsure by about 0.04 eV, or 8% of a shift of 0.5 eV. In five defects' cells, a cutoff of 600 eV or four k-points moved r²SCAN's shifts by at most 0.01 eV, or 2% of their mean size. Between gases, such shifts were within about 5% of those of PySCF with all electrons, though each metal had only two or three gases. No larger cell was tried, and no second code has repeated a film.", "lab_check": "Against hydroxyls' measured O 1s shifts in eight crystalline hydroxides and oxyhydroxides, r²SCAN's were 14% (0.16 eV) off on average, mostly too small, which passes our bar of 25%. LAK's and HSE06's were 12% off. In amorphous InGaZnO₄, ZnGa₂O₄ and ZnAl₂O₄, seven separations of O 1s from a metal's line, less the same in that metal's own oxide, were 92% (0.23 eV) off in r²SCAN, which misses that bar, though the sources themselves scatter by 0.1 to 0.3 eV. The shifts of metal–metal bonds in GaSe and InSe had the right sign and were 33% too small, but are too few for a test. No shift at a vacancy or a hydride was checked.", "series": "XPS shifts: added H atoms in amorphous In–Ga oxide (In:Ga = 2:1)", "cell": {"name": "cell 5, site 160", "atoms_with_no_defect": "In48 Ga24 O108", "side_Å": 13.2, "film's_density_g/cm³": 6.44}, "charge": "−1", "hydrogen_is": "a hydroxyl", "atoms_within_4_Å_of_the_defect_or_described_below,_by_their_numbers_in_this_cell,_xyz_in_Å": "H 180: 0.00 0.00 0.00; O 159: -0.81 -0.27 -0.50; O 166: 1.50 0.13 0.80; In 12: -0.56 -2.48 -0.21; In 32: -0.24 0.90 -2.42; In 7: 0.40 0.51 2.53; O 158: 1.71 0.28 -1.95; O 118: -0.69 2.12 1.54; Ga 51: 2.48 1.13 -0.53; O 97: -1.34 2.19 -1.07; In 20: -2.71 0.93 -0.08; O 132: -0.86 -1.40 2.66; O 160: 1.51 2.80 -0.57; O 124: 0.52 -2.54 -2.01; Ga 64: -0.15 3.30 0.10; O 127: 1.51 -2.98 0.59; In 4: 2.87 -1.34 1.48; Ga 67: -2.26 -2.25 1.79; O 142: -1.88 -0.58 -3.14; O 117: 3.99 -0.02 -0.10", "about_this_form": ["In r²SCAN this form's highest filled level lies over the conduction edge or within 0.3 eV of it, so in a larger cell the band may take its electrons.", "Its H is bonded as at charge +1, and metals nearby trap the two further electrons. Except in Ga-rich films with no In, such forms nearly always lie over their site's form at +1 in HSE06, even with the Fermi level at the conduction edge."], "atoms": [{"line": "O 1s of atom 159", "is": "a hydroxyl's O", "neighbours_(and_how_many_O_each_metal_has)": "In at 2.24 Å (3 O), In at 2.29 Å (5 O), In at 2.33 Å (7 O); H at 0.994 Å", "from_the_defect_Å": 0.99, "in_the_perfect_film": "Ga at 1.95 Å (4 O), In at 2.05 Å (5 O), In at 2.35 Å (6 O), In at 2.43 Å (6 O)", "moved_from_there_Å": 1.52, "initial-state_shift_in_r²SCAN_eV": 0.24, "of_which_the_change_from_the_perfect_film_eV": -0.33, "shift_with_the_hole_eV": {"r²SCAN": 0.6, "LAK": 0.7, "HSE06": 0.56}}, {"line": "In 3d of atom 12", "is": "a metal with a share of the trapped electrons", "neighbours": "O at 2.10, 2.24 and 2.28 Å; nearest metal Ga at 2.63 Å", "from_the_defect_Å": 2.55, "in_the_perfect_film": "O at 2.05, 2.10, 2.10, 2.19 and 2.41 Å; nearest metal In at 3.10 Å", "moved_from_there_Å": 1.33, "s_electrons_gained_in_r²SCAN": 0.24, "initial-state_shift_in_r²SCAN_eV": 0.35, "of_which_the_change_from_the_perfect_film_eV": -0.37, "shift_with_the_hole_eV": {"r²SCAN": -0.25, "LAK": -0.21, "HSE06": -0.28}}, {"line": "Ga 2p of atom 67", "is": "a metal with a share of the trapped electrons", "neighbours": "O at 1.80, 1.85 and 1.86 Å; nearest metal In at 2.63 Å", "from_the_defect_Å": 3.66, "in_the_perfect_film": "O at 1.82, 1.83, 1.84 and 1.95 Å; nearest metal In at 3.17 Å", "moved_from_there_Å": 0.28, "s_electrons_gained_in_r²SCAN": 0.05, "initial-state_shift_in_r²SCAN_eV": -0.04, "of_which_the_change_from_the_perfect_film_eV": 0.1, "shift_with_the_hole_eV": {"r²SCAN": -0.56, "LAK": -0.64, "HSE06": -0.6}}], "other_atoms_within_4_Å": {"columns": "the atom (and its neighbours), its distance from the defect in Å, its initial-state shift in r²SCAN, and the change in that from the perfect film, in eV", "rows": ["O 166 (In2Ga, was In3Ga) 1.70 -0.30 -0.83", "In 32 (7 O, was 6 O) 2.60 0.11 -0.17", "In 7 (6 O) 2.61 -0.30 -0.19", "O 158 (InGa2, was In2Ga2) 2.61 -0.81 -1.08", "O 118 (InGa2) 2.71 -0.41 -0.14", "Ga 51 (5 O) 2.78 -0.35 -0.48", "O 97 (In3Ga) 2.78 0.03 -0.23", "In 20 (5 O, was 6 O) 2.87 -0.10 -0.24", "O 132 (In2Ga) 3.13 -0.26 -0.30", "O 160 (InGa2) 3.23 -0.33 -0.26", "O 124 (In2Ga) 3.27 -0.15 -0.21", "Ga 64 (5 O) 3.31 -0.41 -0.07", "O 127 (In3Ga) 3.40 0.60 -0.27", "In 4 (7 O, was 6 O) 3.49 -0.09 -0.18", "O 142 (In3Ga) 3.70 0.07 -0.31", "O 117 (In2Ga2) 3.99 -0.05 -0.19"]}, "initial-state_shifts_in_r²SCAN_of_the_cell's_107_O_other_than_a_hydroxyl's": {"mean_change_from_the_perfect_film_of_the_10_within_4_Å_eV": -0.38, "greatest_eV": {"here": 0.97, "at_the_same_sites_in_the_perfect_film": 0.94}, "number_over_+0.8_eV": {"here": 4, "at_the_same_sites_in_the_perfect_film": 5}}, "rough_addition_to_the_shifts_beside_the_defect_if_it_were_alone,_with_no_background_or_free_carriers,_as_a_point_charge_in_the_film's_calculated_static_permittivity_eV": -0.17, "mean_seconds_for_one_hole_on_16_vCPUs,_with_the_last_two_starting_from_r²SCAN's_orbitals": {"the start in PBEsol": 288, "r²SCAN": 452, "LAK": 654, "HSE06": 2521}, "run_times": ["r²SCAN ground state, with core levels and field gradients, in VASP, 2 runs (180 to 181 atoms): 590 to 672 s each on 16 vCPUs (AMD EPYC).", "single points with a core hole in r²SCAN, then LAK, then HSE06, in VASP, 3 runs (181 atoms): 3,139 to 4,535 s each on 16 vCPUs (AMD EPYC, Intel Xeon).", "LAK ground state, with core levels and field gradients, in VASP (181 atoms): 1,691 s on 16 vCPUs (AMD EPYC).", "HSE06 ground state, with core levels and field gradients, in VASP (181 atoms): 4,025 s on 16 vCPUs (AMD EPYC)."]}